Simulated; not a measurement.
{"formula": "Sc6As3P2S", "space_group": "C2/m", "property": "orbital make-up of the electronic states", "method": {"name": "r²SCAN, with Löwdin's projections of the states", "program": "our DFT code", "known_error": "In our tests on 61 crystals, our DFT code and VASP agreed within 0.05 eV on a centre and 1 point on a share nine times in ten, but another choice of orbitals often changes a share by 10 to 60% of itself, and typically moves a centre by 0.1 eV, or by 0.3 for an early metal's d and 0.7 for a metal's p."}, "notes": ["Our DFT code projects the states on free atoms' orbitals, made orthogonal by Löwdin's method, and our own script averages over energy, so counts and shares are approximate.", "A shell's centre is the mean energy of the middle 80% of its filled states, over all its element's atoms, and its marks are the means around their 10% and 90% points. Its count includes its share of the bonds, so a formally empty shell has one too.", "Energies are from the Fermi level, and states are counted down to −17 eV. A shell may have gaps between its marks, so its centre is a mean and needn't be a level. Weight in a distant band can pull a mark far out, and the centre too.", "Densities of states are of both spins, and are converged to about 5%, except beside narrow peaks and in dips. Those at the Fermi level are averaged over about 0.1 eV, so beside a steep edge they take in its tail.", "The rest of the states lies in shells that aren't named, such as most elements' outer s, or in no orbital, as between the atoms. Most metals' empty p shells aren't projected on, so their neighbours' counts and shares take in part of that weight.", "The d shell of Sc is wide enough to take in part of the neighbours' states, so its weight in the filled states and at the Fermi level can be too high."], "structure": {"cell": {"a": 16.575, "b": 3.803, "c": 7.615, "beta": 103.27}, "sites": [["Sc", "4i", 0.167, 0, 0.5891], ["Sc", "4i", 0.1687, 0, 0.0791], ["Sc", "4i", 0.4979, 0, 0.2483], ["As", "2a", 0, 0, 0], ["As", "4i", 0.3346, 0, 0.666], ["P", "4i", 0.334, 0, 0.1681], ["S", "2c", 0, 0, 0.5]], "relaxed_in": "r²SCAN", "starting_structure": "a calculated one from the Alexandria database"}, "values": {"filled_shells": {"Sc 3d": {"electrons_per_atom": 1.8, "centre_eV": -3.11, "lower_mark_eV": null, "upper_mark_eV": -1.1}, "As 4s": {"electrons_per_atom": 1.6, "centre_eV": -11.15, "lower_mark_eV": -11.8, "upper_mark_eV": -10.1}, "As 4p": {"electrons_per_atom": 4.1, "centre_eV": -3.01, "lower_mark_eV": -4.7, "upper_mark_eV": -1.7}, "P 3p": {"electrons_per_atom": 4.1, "centre_eV": -3.16, "lower_mark_eV": -4.7, "upper_mark_eV": -1.9}, "S 3p": {"electrons_per_atom": 4.8, "centre_eV": -4.98, "lower_mark_eV": -5.8, "upper_mark_eV": -3.3}}, "states_at_the_fermi_level_per_eV_per_atom": 0.17, "mean_states_per_eV_per_atom_in_ranges_from_the_fermi_level": {"−1.5 to 0 eV": 0.14, "−0.3 to 0 eV": 0.16, "0 to 0.3 eV": 0.24, "0 to 1.5 eV": 0.5}, "shares_at_the_fermi_level_percent": {"Sc 3d": 80, "As 4p": 8, "P 3p": 5, "S 3p": 2, "the rest": 6}, "states_at_the_fermi_level_per_eV_per_atom_of_its_element": {"Sc 3d": 0.28, "As 4s": 0.001, "As 4p": 0.054, "P 3p": 0.047, "S 3p": 0.033}}, "ground_state": {"method": "r²SCAN", "program": "our DFT code", "energy_above_hull_meV_per_atom": 7, "magnetic_order": "none"}, "notes_on_the_results": {"notes": ["Part of Sc 3d lies far down, among the s bands, which pull its lower mark down to −8.2 eV, so that isn't given as a value.", "Within 1.5 eV of the Fermi level the density of states, per eV and atom and averaged over about 0.1 eV, is highest (1.01) at the upper end of that range. Within 1.5 eV of the Fermi level it is lowest (0.092) at −0.60 eV."]}, "run_times": {"this_property": ["Our DFT code, r²SCAN single point with density of states (12 atoms, 500 k-points, 2,916-point k-mesh for the density of states): 79 s on 16 vCPUs (AMD EPYC)."]}}